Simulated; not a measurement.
{"formula": "Sr4Ag3In", "space_group": "Pmm2", "property": "relaxed structure and formation energy", "method": {"name": "r²SCAN", "program": "dft", "known_error": "On alloys and other crystals with few anions or none in our tests, it missed measured formation enthalpies by 0.05 eV per atom and volumes by 1.5% on average. Its competing phases and elements may have used one too. Put on one zero, their energies agreed within 0.13 meV per atom in nine of ten, but about one magnetic run in fifty ended in another state."}, "notes": ["A learned potential took the relaxation's first steps, and DFT finished it. No distortion of lower symmetry was looked for, except any that an order of spins or orbitals brings, so the crystal may be unstable against one.", "The hull is built from a list of measured and predicted phases of these elements, in the same method. Most of those were relaxed by a learned potential and then loosely by DFT, which in a few left the potential's cell as it was.", "In our tests the cohesive energies of 22 transition metals missed by 0.4 eV per atom on average, and a compound carries its elements' errors in proportion.", "The states at the Fermi level are averaged over about 0.1 eV.", "A label such as Sr1 counts that element's sites, in the structure's order.", "The formation energy is relative to fcc Sr (ferromagnetic in r²SCAN, unlike the real metal; the moments lower that metal by about 8 meV per Sr atom), fcc Ag and tetragonal In.", "Our list of phases has no other structure of this formula, so none was compared."], "structure": {"cell": {"a": 4.445, "b": 4.897, "c": 12.04}, "sites": [["Sr", "1a", 0, 0, 0], ["Sr", "1b", 0, 0.5, 0.2896], ["Sr", "1c", 0.5, 0, 0.5036], ["Sr", "1d", 0.5, 0.5, 0.7796], ["Ag", "1a", 0, 0, 0.707], ["Ag", "1b", 0, 0.5, 0.5759], ["Ag", "1c", 0.5, 0, 0.2102], ["In", "1d", 0.5, 0.5, 0.0744]], "relaxed_in": "r²SCAN", "before_relaxation": {"source": "a calculated one from the Alexandria database", "space_group": "Pmm2", "cell": {"a": 4.373, "b": 4.949, "c": 12.227}, "sites": [["Sr", "1a", 0, 0, 0], ["Sr", "1b", 0, 0.5, 0.2932], ["Sr", "1c", 0.5, 0, 0.5058], ["Sr", "1d", 0.5, 0.5, 0.7816], ["Ag", "1a", 0, 0, 0.7124], ["Ag", "1b", 0, 0.5, 0.5749], ["Ag", "1c", 0.5, 0, 0.2158], ["In", "1d", 0.5, 0.5, 0.0738]]}}, "values": {"formation_energy_eV_per_atom": -0.331, "energy_above_hull_meV_per_atom": 27, "cohesive_energy_eV_per_atom": 2.6, "band_gap_eV": 0.0, "states_at_fermi_level_per_eV_per_atom": 0.69, "unenhanced_sommerfeld_coefficient_mJ_per_K2_per_mol_of_atoms": 1.63, "density_g_per_cm3": 5.0, "volume_Å3_per_atom": 32.76, "magnetic_order": "none", "dimensions_of_bonding": 3, "is_polar": true, "nearest_neighbours_Å": {"Ag–Ag": 2.91, "Ag–In": 2.94, "Sr–Ag": 3.31, "Sr–In": 3.41}, "neighbours": {"Sr1": "3 Ag (2 at 3.37 and 1 at 3.53 Å), 4 In at 3.43 Å and 6 Sr (4 at 4.24 and 2 at 4.26 Å)", "Sr2": "2 In at 3.41 Å, 5 Ag (4 at 3.44 and 1 at 3.45 Å) and 6 Sr (4 at 4.19 and 2 at 4.26 Å)", "Sr3": "7 Ag (2 at 3.31, 4 at 3.42 and 1 at 3.53 Å) and 6 Sr (2 at 4.13 and 4 at 4.19 Å)", "Sr4": "6 Ag (2 at 3.31 and 4 at 3.42 Å), 1 In at 3.55 Å and 6 Sr (2 at 4.13 and 4 at 4.24 Å)", "Ag1 and Ag2": "2 Ag at 2.91 Å (114° apart) and 7 Sr at 3.31 to 3.53 Å", "Ag3": "2 In at 2.94 Å (113° apart) and 7 Sr (2 at 3.37, 4 at 3.44 and 1 at 3.53 Å)", "In": "2 Ag at 2.94 Å (113° apart) and 7 Sr (2 at 3.41, 4 at 3.43 and 1 at 3.55 Å)"}, "lowest_mixture_of_other_formulas": [{"formula": "SrAg", "space_group": "Pnma", "share_of_atoms": 0.75, "formation_energy_eV_per_atom": -0.289, "structure_is_from": "the Materials Project"}, {"formula": "SrIn", "space_group": "Fdd2", "share_of_atoms": 0.25, "formation_energy_eV_per_atom": -0.564, "structure_is_from": "the Materials Project"}], "energy_above_that_mixture_meV_per_atom": 27}, "notes_on_the_results": {"notes": ["The relaxed crystal is itself among the listed phases, one from Alexandria.", "No lower state came from starting with parallel spins. The relaxation ended with a net 0.17 μB in its cell of 8 atoms, which counts as only a trace, so the final run had no spin."]}, "run_times": {"relaxation_and_ground_state": ["The learned potential PET-MAD, first guess at the structure, which DFT may not use (8 atoms): 9 s on 4 vCPUs (Intel Xeon).", "r²SCAN single point, 5 runs (8 atoms): from 16 s (120 k-points, light settings) to 38 s (336 k-points) on 4 vCPUs (AMD EPYC), summing to 2.5 min.", "r²SCAN relaxation, 3 runs (8 atoms): from 24 s (336 k-points, 4 steps) to 45 s (168 k-points, spin-polarised, 5 steps) on 16 vCPUs (AMD EPYC), summing to 1.9 min.", "r²SCAN single point with band energies (8 atoms, 160 k-points, bands at 177 k-points): 19 s on 16 vCPUs (AMD EPYC).", "Together these used 46 vCPU-minutes."]}}